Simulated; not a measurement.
{"formula": "Ba2CuO2F2", "space_group": "I4/mmm", "property": "relaxed structure and formation energy", "method": {"name": "r²SCAN+U (U = 3 eV on Cu)", "program": "dft", "known_error": "On oxides, oxysalts and halides of mono- and divalent Cu in our tests, each left out of the fit of its elements' energies, it missed measured formation enthalpies by 0.02 eV per atom on average. Its competing phases and elements may have used any of our builds. Put on one zero, their energies agreed within 0.13 meV per atom in nine of ten, but about one magnetic run in fifty ended in another state."}, "notes": ["A learned potential took the relaxation's first steps, and DFT finished it. No distortion of lower symmetry was looked for, except any that an order of spins or orbitals brings, so the crystal may be unstable against one.", "The hull is built from a list of measured and predicted phases of these elements, in the same method. Most of those were relaxed by a learned potential and then loosely by DFT, which in a few left the potential's cell as it was.", "The energies of the metals with a U, and of O₂, F₂ and Cl₂, each have a shift that is fitted to measured formation enthalpies.", "The formation energy is relative to bcc Ba, Cu's fitted energy, O₂'s fitted energy and F₂'s fitted energy.", "Our list of phases has no other structure of this formula, so none was compared.", "Its gap is called direct or indirect in the zone of the magnetic cell, which is twice as large as the crystal's primitive cell and folds its bands.", "In our tests on ten oxides and oxychlorides of divalent Cu, the gap in r²SCAN with a U missed measured ones by 0.4 eV on average, and was from 1.0 too narrow to 0.4 too wide.", "r²SCAN+U can choose the wrong magnetic order, or give one to a crystal that really has none."], "caution": "Some of these results are doubtful; see the notes after them.", "structure": {"cell": {"a": 4.093, "c": 14.111}, "sites": [["Ba", "4e", 0, 0, 0.3669], ["Cu", "2a", 0, 0, 0], ["O", "4c", 0, 0.5, 0], ["F", "4d", 0, 0.5, 0.25]], "relaxed_in": "r²SCAN+U (U = 3 eV on Cu)", "before_relaxation": {"source": "a calculated one from the Alexandria database", "space_group": "I4/mmm", "cell": {"a": 4.14, "c": 14.298}, "sites": [["Ba", "4e", 0, 0, 0.3665], ["Cu", "2a", 0, 0, 0], ["O", "4c", 0, 0.5, 0], ["F", "4d", 0, 0.5, 0.25]]}}, "values": {"formation_energy_eV_per_atom": -2.818, "energy_above_hull_meV_per_atom": 74, "band_gap_eV": 0.46, "gap_is_direct": false, "least_direct_gap_eV": 1.22, "density_g_per_cm3": 5.74, "volume_Å3_per_atom": 16.88, "magnetic_order": "antiferromagnetic", "kind_of_order_is_decided_in_this_method": true, "net_moment_μB_per_formula_unit": 0.0, "dimensions_of_bonding": 3, "is_polar": false, "nearest_neighbours_Å": {"Cu–O": 2.05, "Ba–F": 2.63}, "neighbours": {"Ba": "4 F at 2.63 Å and 4 O at 2.78 Å [BaF₄O₄ cube]", "Cu": "4 O at 2.05 Å [CuO₄ square]", "O": "2 Cu at 2.05 Å (180° apart) and 4 Ba at 2.78 Å", "F": "4 Ba at 2.63 Å"}, "shortest_distances_of_other_pairs_Å": {"Ba–Cu": 3.45, "Ba–Ba": 3.76}, "lowest_mixture_of_other_formulas": [{"formula": "BaCuO2", "space_group": "Cmcm", "share_of_atoms": 0.571, "formation_energy_eV_per_atom": -1.914, "structure_is_from": "the Materials Project"}, {"formula": "BaF2", "space_group": "Fm-3m", "share_of_atoms": 0.429, "formation_energy_eV_per_atom": -4.197, "structure_is_from": "the Materials Project"}], "energy_above_that_mixture_meV_per_atom": 74}, "notes_on_the_results": {"notes": ["Through its 4 O and 4 F, Ba shares a face with 1 Ba, edges with 8 Ba and 4 Cu, and corners with 4 Ba. Through its 4 O, Cu shares edges with 8 Ba, and corners with 4 Cu (Cu–O–Cu 180°).", "Occupations of the d shells' natural orbitals, out of 1 for each spin, with U = 3 eV on Cu: Cu, majority 1.00 × 3, 0.98, 0.97 and minority 1.00 × 3, 0.97, 0.49.", "The electrons with a U may settle in several states, and this is the lowest that a search found in this cell."]}, "run_times": {"relaxation_and_ground_state": ["The learned potential PET-MAD, first guess at the structure, which DFT may not use (7 atoms): 9 s on 4 vCPUs (Intel Xeon).", "r²SCAN+U single point, 19 runs: from 7 s (7 atoms, 72 k-points, spin-polarised) to 1.9 min (7 atoms, 800 k-points, spin-polarised) on 4 vCPUs (Intel Xeon), summing to 10 min.", "r²SCAN+U single point, 2 runs (14 atoms, spin-polarised): 15 s (160 k-points) and 25 s (100 k-points, light settings) on 16 vCPUs (Intel Xeon).", "r²SCAN+U search for the lowest filling of the orbitals, 4 runs (spin-polarised, light settings): from 10 s (7 atoms, 25 k-points) to 22 s (14 atoms, 15 k-points) on 4 vCPUs (Intel Xeon), summing to 73 s.", "r²SCAN+U relaxation, 3 runs (7 atoms, 400 k-points, spin-polarised): from 13 s (5 steps) to 14 s (2 steps) on 16 vCPUs (Intel Xeon), summing to 41 s.", "r²SCAN+U single point with band energies, 3 runs (14 atoms, 160 k-points, spin-polarised): from 7 s (bands at 42 k-points) to 22 s (bands at 115 k-points) on 16 vCPUs, summing to 47 s.", "Together these used 80 vCPU-minutes."]}}